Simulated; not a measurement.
{"formula": "MgAuZn", "space_group": "P6_3/mmc", "property": "Bader charges", "method": {"name": "r²SCAN, with Bader's analysis of the density", "program": "our DFT code", "known_error": "In our tests on over 100 crystals, our DFT code's and VASP's mean charges of an element differed by 0.01 e in the median, and by about 0.3 e at most, in perchlorates, where our DFT code's match a calculation with all the electrons."}, "notes": ["A Bader charge is not an oxidation state: in a salt it's usually smaller, and in an alloy it also counts how the atoms share the space.", "Our own script averages the atoms' charges, and gives any maximum of the density on a bond between two like atoms of a non-metal or metalloid to those atoms.", "Electrons between the atoms, as in an electride, count as an atom's unless the density has a maximum there.", "The values leave out spin–orbit coupling."], "values": {"mean_charges_e": {"Mg": 1.61, "Au": -1.66, "Zn": 0.06}, "mean_basin_volumes_Å3": {"Mg": 6.0, "Au": 29.1, "Zn": 15.8}}, "structure": {"cell": {"a": 4.463, "c": 5.903}, "sites": [["Mg", "2a", 0, 0, 0], ["Au", "2c", "1/3", "2/3", 0.25], ["Zn", "2d", "1/3", "2/3", 0.75]], "relaxed_in": "r²SCAN", "starting_structure": "a calculated one from the Alexandria database"}, "ground_state": {"method": "r²SCAN", "program": "our DFT code", "energy_above_hull_meV_per_atom": 0, "magnetic_order": "none"}, "run_times": {"this_property": ["Our DFT code, r²SCAN single point with Bader charges (6 atoms, 1,089 k-points): 29 s on 4 vCPUs (Intel Xeon)."]}}